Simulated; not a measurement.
{"step": "HCOOH* → CHOH* + O*", "covered_by": "O*, 6 in the cell, or 5.9 a nm²", "face": "Ru(0001)", "about": "Part of a network of reactions for the thermal atomic layer deposition of Ru on itself. The slab was cut from the crystal at rev-vdW-DF2's lattice (a = 2.711, c = 4.276 Å), and is 6.4 Å thick, with its lowest 50% of atoms held. In rev-vdW-DF2's tests of this slab with Cl, CO and an adatom, a finer k-mesh than the energies' moved an energy of adsorption by up to 0.01 eV (0.5%), a wider cell (where the site was the same) by 0.01 eV (0.6%), and more held layers by 0.07 eV (3.3%), where the percentages are of those energies' mean size.", "method": "Plane-wave PAW DFT in our DFT code. rev-vdW-DF2 made the structures and vibrations, from starts that learned potentials proposed, and r²SCAN+rVV10, optB88-vdW and RPBE are single points on those structures. optB88-vdW is close kin to rev-vdW-DF2, so their agreement shows little. RPBE has no dispersion, so it binds large fragments too weakly, to the slab and to each other. A star marks what is adsorbed. Energies are electronic, with no zero-point energy unless they say so. PET-MAD ran with D3 dispersion. The slab is Ru64, with its lowest 32 atoms held, in a cell of 1.02 nm² by 22.5 Å, with a dipole correction. Its k-mesh is 2×2 shifted for structures and 3×3 shifted for energies, which are extrapolated from a Gaussian smearing of 0.2 eV. Each energy had a search for lower electronic states. rev-vdW-DF2's also tested for a magnet, and the other methods have spin only where it found one. In a bond or a structure the slab's atoms are marked (s) and the layer's (l), and z is from the slab's highest atom under the layer alone. Atoms count as bonded within 1.22 times the sum of their covalent radii plus 0.1 Å, and hollows of different stacking aren't told apart. Wavenumbers are with the slab held still, so by the reduced mass the stretch of a bond to one of its atoms is too low, by up to about half where that atom is much the lighter. The layer is held still too, so the stretch of a heavy atom's bond to one of its light atoms can be several times too low. The layer's copies are spectators, and whatever the equation names is added to them. Every structure has that same count, which stay whole on the slab but are arranged anew, and its energy is taken against the layer alone, as its own search arranged it, which needn't be the lowest way. What is added can squeeze the spectators into the rest of a small cell, which can cost more than on a wide face at this coverage. Only a metal atom that is added, bare or in a complex, may bond to spectators, and not if one of its ligands is their like. Any other bond to one counts as another species, and so as another step. Whether such a layer would form, or last at a process's temperature, isn't tested here. Each reactant and product is at its lowest found, in a cell of its own with the whole layer.", "the_layer_alone_in_rev-vdW-DF2": {"copies_by_their_bonds": {"O to 3 Ru": 6}}, "search": "The learned potential PET-MAD began 18 scans and 40 guesses with the bonds half made, tried tops in 112 further arrangements of the spectators, and refined the lowest. DFT tried 3 of its lowest paths, and a lower one may exist. Moves between sites, of the spectators too, are taken to be faster than the step.", "known_errors": ["Against 15 barriers of small molecules on Ru, Rh, Ir and NiAl, derived from measurements (three are those of functionals that match molecular beams, one of them RPBE), the mean absolute error was 0.41 eV (46% of the mean size) in rev-vdW-DF2, 0.50 (55%) in r²SCAN+rVV10, 0.35 (39%) in optB88-vdW and 0.16 (18%) in RPBE. On average rev-vdW-DF2 put the 7 from the gas 0.56 eV (77%) too low, the 5 splittings on the surface 0.29 eV (31%) too low and the 3 recombinations 0.28 eV (22%) too high. In rev-vdW-DF2, 29 differences between them of over 0.2 eV (0.87 on average) were 58% off, and 86% had the right sign. So rev-vdW-DF2 missed our pass mark (0.2 eV and 25%, with differences under 50% off and 85% right in sign). RPBE met it. Trends between faces are barely tested. No measured case had a halogen, a precursor or a large ligand, or was on Mo or a silicide.", "That check is of clean faces. Among spectators only two values were checked, water's binding among O on Ru and CO's barrier to burning among O on Rh (with 0.44 of a layer, against the measured 0.5), and the mean absolute error was 0.18 eV (20% of the mean size) in rev-vdW-DF2, 0.33 (37%) in r²SCAN+rVV10, 0.18 (21%) in optB88-vdW and 0.27 (30%) in RPBE. These are too few for a pass.", "A lower arrangement may exist. A fragment that is no step's reactant has seldom had such a start.", "Of 161 random states and tops on covered faces, a search twice as long from another seed found one lower by over 0.1 eV for 29 (18%), by 1.12 eV at most, and only a higher one for 25. It found one for 1 of the 2 that had none.", "In 14 random cases with no spin in the narrower cells, VASP's r²SCAN+rVV10 gave the saddles' heights over their two ends within 0.008 eV of this program's on average (1.0% of their mean size), and 0.04 eV at worst."], "outcome": "The top is a saddle that was converged on DFT's forces, with a negative curvature along its mode. DFT relaxations from its two sides gave the structures before and after it. Those could stop at 0.05 eV/Å, so either may be a shelf and no true minimum.", "top_above_the_reactants_eV": {"covered": {"rev-vdW-DF2": 1.17, "r²SCAN+rVV10": 1.23, "optB88-vdW": 1.22, "RPBE": 1.5, "range": "0.33 eV, 26% of their mean size (0.06 eV without RPBE)"}, "clean": {"rev-vdW-DF2": 0.59, "r²SCAN+rVV10": 0.55, "optB88-vdW": 0.63, "RPBE": 0.9}}, "top_above_the_free_molecule_eV": {"covered": {"rev-vdW-DF2": 0.17, "r²SCAN+rVV10": 0.02, "optB88-vdW": 0.17, "RPBE": 1.24, "range": "1.22 eV, 305% of their mean size (0.15 eV without RPBE)", "signs": "too near zero to tell"}, "clean": {"rev-vdW-DF2": -0.25, "r²SCAN+rVV10": -0.47, "optB88-vdW": -0.23, "RPBE": 0.72}}, "top_above_the_products_eV": {"covered": {"rev-vdW-DF2": 0.92, "r²SCAN+rVV10": 1.04, "optB88-vdW": 0.87, "RPBE": 0.8, "range": "0.24 eV, 26% of their mean size (0.17 eV without RPBE)"}, "clean": {"rev-vdW-DF2": 1.2, "r²SCAN+rVV10": 1.31, "optB88-vdW": 1.19, "RPBE": 1.06}}, "reaction_energy_eV": {"covered": {"rev-vdW-DF2": 0.25, "r²SCAN+rVV10": 0.19, "optB88-vdW": 0.35, "RPBE": 0.71, "range": "0.52 eV, 139% of their mean size (0.16 eV without RPBE)", "signs": "agree"}, "clean": {"rev-vdW-DF2": -0.61, "r²SCAN+rVV10": -0.76, "optB88-vdW": -0.56, "RPBE": -0.15}}, "rise_of_the_top_from_the_clean_face_eV": {"rev-vdW-DF2": 0.43, "r²SCAN+rVV10": 0.49, "optB88-vdW": 0.41, "RPBE": 0.53, "range": "0.12 eV, 26% of their mean size (0.08 eV without RPBE)", "signs": "agree"}, "rates": {"about": "By transition-state theory, at kT/h over the highest in free energy of the top and the two sides, with no tunnelling, diffusion or count of equivalent paths. Where two fragments meet, a constant is per site, and is to be multiplied by both coverages. The adsorbate's atoms vibrate harmonically on a rigid slab, with imaginary modes and those under 50 cm⁻¹ raised to that, which understates the entropy of what is loosely bound. They leave out the layer's own vibrations and the entropy of its arrangements.", "°C": [200, 300, 400], "forward": {"rev-vdW-DF2_zero_point_change_to_the_top_eV": -0.04, "rev-vdW-DF2_prefactor_over_the_top_at_300_°C_per_s": "8.0e+11", "log10_rate_constant_per_s": {"rev-vdW-DF2": [-0.2, 2.0, 3.5], "r²SCAN+rVV10": [-0.8, 1.4, 3.0], "optB88-vdW": [-0.6, 1.6, 3.1], "RPBE": [-3.7, -0.9, 1.0], "range": [3.5, 2.9, 2.5], "range_without_RPBE": [0.6, 0.6, 0.5]}}, "backward": {"rev-vdW-DF2_zero_point_change_to_the_top_eV": 0.0, "rev-vdW-DF2_prefactor_over_the_top_at_300_°C_per_s": "1.9e+13", "log10_rate_constant_per_s": {"rev-vdW-DF2": [3.4, 5.2, 6.4], "r²SCAN+rVV10": [2.2, 4.1, 5.5], "optB88-vdW": [4.0, 5.6, 6.8], "RPBE": [4.7, 6.3, 7.3], "range": [2.5, 2.2, 1.8], "range_without_RPBE": [1.8, 1.5, 1.3]}}, "from_the_gas": {"about": "Of an ideal gas that is trapped at every collision, and then either leaves or takes this step, on 15 sites a nm². It assumes a free way to where the path begins, which may be a ready hole in the layer, so the real chance may be orders of magnitude lower.", "collisions_per_site_and_s_at_10_Pa": [12000.0, 11000.0, 10000.0], "log10_chance_per_collision_if_the_way_in_is_free": {"rev-vdW-DF2": [-6.8, -6.4, -6.1], "r²SCAN+rVV10": [-5.3, -5.1, -5.0], "optB88-vdW": [-6.8, -6.4, -6.1], "RPBE": [-18.2, -15.8, -14.1], "range": [12.9, 10.7, 9.1], "range_without_RPBE": [1.5, 1.3, 1.1]}}}, "in_rev-vdW-DF2": {"apart": {"HCOOH*": "O to 1 Ru", "CHOH*": "C to 2 Ru; O to 1 Ru", "O*": "O to 3 Ru"}, "along_the_path": {"before": {"eV_against_the_top_on_the_structures_mesh": -0.48, "parting_O1–C2_Å": 1.39, "bonded": "O to 2 Ru; C to 1 Ru"}, "top": {"eV_against_the_top_on_the_structures_mesh": 0.0, "parting_O1–C2_Å": 1.95, "bonded": "O to 2 Ru; C to 1 Ru"}, "after": {"eV_against_the_top_on_the_structures_mesh": -0.78, "parting_O1–C2_Å": 3.23, "bonded": "O to 3 Ru; C to 1 Ru"}}, "at_the_top": {"bonds_to_the_slab_Å": {"O1–Ru(s)": [2.02, 2.02], "C2–Ru(s)": [2.09]}, "own_bonds_Å": {"C2–H3": 1.1, "C2–O4": 1.31, "O4–H5": 0.99}, "bader_charge_e": -0.56, "bader_charges_e": {"O1": -0.77, "C2": 0.6, "H3": 0.1, "O4": -1.09, "H5": 0.6}, "work_function_eV": {"the_layer_alone": 5.8, "with_it": 5.75}, "wavenumbers_cm-1": "382i 112 158 257 294 396 489 503 599 970 1196 1265 1383 2995 3360", "to_the_nearest_spectators_Å": ["H5–O(l) 1.87", "H3–O(l) 2.33", "H3–O(l) 3.62"], "structure_Å": "O1 0.00 0.00 1.52; C2 1.68 -0.90 1.93; H3 2.12 -0.02 2.42; O4 1.34 -1.78 2.85; H5 0.85 -2.54 2.44; Ru(s) 0.73 1.05 -0.04; Ru(s) -0.51 -1.19 -0.03; Ru(s) 2.15 -1.26 -0.07; O(l) -0.44 -2.90 1.14; O(l) 2.14 1.91 1.11; O(l) 4.90 1.95 1.21"}}, "doubts": ["The barrier to getting through the layer from the gas has no estimate here, and may be what limits this step.", "Some of these results are doubtful; see the notes after them."], "notes_on_the_results": {"doubts": ["In rev-vdW-DF2 1 of 4 starts of CHOH* on the clean face didn't stay as they were. The lowest of those became COH* + H*, 0.90 eV below the given state, which may be short-lived."]}, "run_times": ["a search for a fragment's layers with the learned potential PET-MAD (82 atoms): 707 s on 16 vCPUs (AMD EPYC).", "anneals by molecular dynamics, and relaxations with a learned potential, and not DFT (70 atoms): 83 s on one shared H100.", "relaxations with a learned potential, and not DFT (70 atoms): 1 s on one shared H100.", "rev-vdW-DF2 relaxation of a slab in our DFT code, 4 runs (70 atoms): 28 to 40 s each on 16 vCPUs (AMD EPYC).", "rev-vdW-DF2 single point on a slab in our DFT code, with a search for lower electronic states, 3 runs (70 to 75 atoms): 16 to 492 s each on 16 vCPUs (AMD EPYC, Intel Xeon).", "a search for a fragment's poses with the learned potential PET-MAD (69 atoms): 489 s on 16 vCPUs (AMD EPYC).", "a search for a step's saddles with the learned potential PET-MAD, 2 runs (69 to 75 atoms): 693 to 1,108 s each on 16 vCPUs (AMD EPYC, Intel Xeon).", "a search for a fragment's poses among spectators with the learned potential PET-MAD (75 atoms): 409 s on 16 vCPUs (Intel Xeon).", "rev-vdW-DF2 search for a saddle and its ends in our DFT code, with the learned potential PET-MAD choosing the steps (75 atoms): 1,165 s on 16 vCPUs (Intel Xeon).", "r²SCAN+rVV10 single point on a slab in our DFT code, with a search for lower electronic states, 2 runs (70 to 75 atoms): 106 to 219 s each on 16 vCPUs (AMD EPYC, Intel Xeon).", "optB88-vdW single point on a slab in our DFT code, with a search for lower electronic states, 2 runs (70 to 75 atoms): 38 to 70 s each on 16 vCPUs (AMD EPYC, Intel Xeon).", "RPBE single point on a slab in our DFT code, with a search for lower electronic states, 2 runs (70 to 75 atoms): 28 to 69 s each on 16 vCPUs (AMD EPYC, Intel Xeon).", "rev-vdW-DF2 force constants of an adsorbate by finite differences in our DFT code (75 atoms): 727 s on 16 vCPUs (Intel Xeon)."]}